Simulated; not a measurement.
{"formula": "PbSn3Te4", "space_group": "Pm-3m", "property": "barrier to an ion's migration", "of": {"ion": "Sn", "charge": 2, "mechanism": "interstitial", "path": "the easiest that leads in all three directions"}, "method": {"name": "r²SCAN+rVV10 in a supercell, on paths from nudged elastic bands in the learned potential PET-MAD", "program": "The DFT code, with UPET 0.3.1 and ASE 3.30 for the paths", "known_error": "For insulators' own interstitials we have compared only four barriers with measurements, and plain r²SCAN was 0.2 to 0.4 eV too low for F in three fluorites, and 0.06 for Ag in AgBr."}, "notes": ["The values leave out spin–orbit coupling.", "The remaining notes are on the crystal's structure and ground state.", "Without spin–orbit coupling, the gap in r²SCAN+rVV10 of a compound of Pb, Bi or Po can be far wider than the real one, as it is in PbTe and Bi₂Te₃."], "caution": "Some of these results are doubtful; see the notes after them.", "values": {"barrier_in_all_three_directions_eV": null}, "structure": {"cell": {"a": 6.375}, "sites": [["Pb", "1a", 0, 0, 0], ["Sn", "3c", 0, 0.5, 0.5], ["Te", "1b", 0.5, 0.5, 0.5], ["Te", "3d", 0.5, 0, 0]], "relaxed_in": "r²SCAN+rVV10", "starting_structure": "an ordered model of a disordered alloy, made by putting other elements into a structure from the Materials Project or the Crystallography Open Database and relaxing it with the learned potential PET-OMat"}, "ground_state": {"method": "r²SCAN+rVV10", "program": "dft", "energy_above_hull_meV_per_atom": 5, "magnetic_order": "none"}, "notes_on_the_results": {"notes": ["No barrier is given, since with the charge of Sn as a simple ion, the saddle's supercell has no gap left, so either that isn't its charge or the supercell is too small.", "The search ran in the learned potential PET-MAD, in a supercell of 64 atoms that repeats every 12.7 Å, with the crystal's lattice held. The interstitial is made by adding Sn²⁺, against a uniform background charge. The crystal's gap is too narrow to tell whether the interstitial keeps that charge, or passes some of it to the bands.", "As the potential relaxes it in this supercell, without DFT, the interstitial is at (0.29, 0.29, 0.29), with 4 Te at 2.94 to 3.26 Å and 1 Pb at 3.39 Å.", "Energies are counted from the interstitial's lowest form, and the potential's values, in the same supercell, are in brackets. Those, and the lengths of the hops, come from structures that the potential relaxed and DFT didn't. The hop calculated in r²SCAN+rVV10 is one in which 2 atoms move together, by 2.61 and 2.61 Å, with its saddle at 1.01 eV (0.93).", "The potential's own energies, on structures that it relaxed and DFT didn't, give 0.93 eV in this supercell. Taken as they stand, DFT's give a path in all three directions at 1.01 eV. That figure fails a check, so it may be far off, and doesn't count as a value.", "In the supercell the potential has 0.65 eV for the saddle that limits its own easiest path, and on the same structures, with no atom moved, a second potential, PET-OMat, has 0.44 eV."]}, "run_times": {"this_property": ["The learned potential PET-MAD, relaxations and nudged elastic bands for an interstitial's hops (65 atoms, at least 7 paths, minima and saddles relaxed again with 257 atoms): 15 min on 16 vCPUs (AMD EPYC).", "The learned potential PET-MAD, finite-difference Hessian to precondition DFT's steps, 2 runs (65 atoms): 48 to 59 s each on 4 vCPUs (AMD EPYC).", "r²SCAN+rVV10 single point, 8 runs (65 atoms, 4 k-points, charged cell): 10 to 26 s each on 16 vCPUs (AMD EPYC), summing to 2.5 min.", "Together these used 4.9 vCPU-hours."]}}